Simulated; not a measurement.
{"formula": "C16H24Mn2N2O10", "space_group": "P-1", "property": "relaxed structure and formation energy", "method": {"name": "r²SCAN+rVV10", "program": "dft", "known_error": "On molecular and organic crystals with hydrogen in our tests, none with a Hubbard U, it put 14 formation energies 0.1 eV per atom below their measured enthalpies, and made volumes 5% too small, on average. Its competing phases and elements may have used one too. Put on one zero, their energies agreed within 0.13 meV per atom in nine of ten, but about one magnetic run in fifty ended in another state."}, "notes": ["The hull is built from a list of measured and predicted phases of these elements, in the same method. Most of those were relaxed by a learned potential and then loosely by DFT, which in a few left the potential's cell as it was.", "In our tests the cohesive energies of 22 transition metals missed by 0.4 eV per atom on average, and a compound carries its elements' errors in proportion.", "The formation energy leaves out zero-point energy, which matters with so much hydrogen.", "An organic compound can lie far above the hull and still keep, since its bonds change only over high barriers.", "The groups are judged by their atoms' distances, and leave out bonds to metals.", "A label such as H1 counts that element's sites, in the structure's order.", "The formation energy is relative to N₂ molecules, H₂ molecules, antiferromagnetic δ-Mn (lower in r²SCAN+rVV10 than its usual form), graphite and O₂ molecules.", "Our list of phases has no other structure of this formula, so none was compared.", "Without a U, the gap in r²SCAN+rVV10 of a compound with moments on an open d shell can be several times too narrow.", "r²SCAN+rVV10 can choose the wrong magnetic order, or give one to a crystal that really has none."], "values": {"formation_energy_eV_per_atom": -0.574, "energy_above_hull_meV_per_atom": 122, "cohesive_energy_eV_per_atom": 4.73, "band_gap_eV": 2.62, "gap_is_direct": false, "least_direct_gap_eV": 2.73, "density_g_per_cm3": 1.8, "volume_Å3_per_atom": 8.77, "magnetic_order": "antiferromagnetic", "kind_of_order_is_decided_in_this_method": true, "net_moment_μB_per_formula_unit": 0.0, "covalent_groups_of_non_metals_per_formula_unit": {"C4H9NO": 2, "C8H6O8": 1}, "dimensions_of_bonding": 2, "is_polar": false, "nearest_neighbours_Å": {"H–C": 1.09, "C–O": 1.26, "N–C": 1.33, "Mn–O": 2.06}, "neighbours": {"N": "3 C (1 at 1.33, 1 at 1.45 and 1 at 1.46 Å)", "H1, H2, H3, H4, H5, H6, H7, H8, H9, H10, H11 and H12": "1 C at 1.09 to 1.10 Å", "Mn": "5 O (1 at 2.06, 3 at 2.10 and 1 at 2.11 Å) and 1 Mn at 2.87 Å [MnO₅ square pyramid]", "C1": "1 O at 1.26 Å, 1 N at 1.33 Å (O–C–N 119°) and 1 C at 1.50 Å", "C2": "1 H at 1.09 Å and 3 C (2 at 1.52 and 1 at 1.55 Å)", "C3 and C7": "3 H at 1.09 to 1.10 Å and 1 N at 1.45 to 1.46 Å", "C4": "3 H at 1.09 Å and 1 C at 1.50 Å", "C5 and C8": "2 O at 1.26 to 1.27 Å (125° apart) and 1 C at 1.51 to 1.52 Å", "C6": "2 H at 1.09 Å (107° apart) and 2 C at 1.51 and 1.52 Å (C–C–C 113°)", "O1, O2, O3, O4 and O5": "1 C at 1.26 to 1.27 Å and 1 Mn at 2.06 to 2.11 Å (C–O–Mn 122 to 131°)"}, "lowest_mixture_of_other_formulas": [{"formula": "C", "share_of_atoms": 0.278}, {"formula": "NH3·H2O", "space_group": "Pbca", "share_of_atoms": 0.259, "formation_energy_eV_per_atom": -0.675}, {"formula": "H2O", "space_group": "R-3", "share_of_atoms": 0.222, "formation_energy_eV_per_atom": -1.067, "structure_is_from": "the Materials Project"}, {"formula": "MnO(OH)", "space_group": "P2_1/c", "share_of_atoms": 0.148, "formation_energy_eV_per_atom": -1.754, "structure_is_from": "the Materials Project"}, {"formula": "CH4", "space_group": "I-43m", "share_of_atoms": 0.093, "formation_energy_eV_per_atom": -0.258, "structure_is_from": "the Materials Project"}], "energy_above_that_mixture_meV_per_atom": 122}, "structure": {"cell": {"a": 6.412, "b": 7.955, "c": 10.248, "alpha": 100.66, "beta": 102.93, "gamma": 105.63}, "sites": [["N", "2i", 0.0508, 0.2819, 0.0418], ["H", "2i", 0.0184, 0.5108, 0.8386], ["H", "2i", 0.06, 0.4021, 0.3783], ["H", "2i", 0.051, 0.9889, 0.7633], ["H", "2i", 0.2553, 0.205, 0.83], ["H", "2i", 0.2442, 0.6479, 0.9893], ["H", "2i", 0.2454, 0.4579, 0.6912], ["H", "2i", 0.1829, 0.7308, 0.8404], ["H", "2i", 0.3431, 0.491, 0.1672], ["H", "2i", 0.2493, 0.0463, 0.9296], ["H", "2i", 0.2837, 0.2914, 0.225], ["H", "2i", 0.3958, 0.5508, 0.584], ["H", "2i", 0.3921, 0.2962, 0.0808], ["Mn", "2i", 0.3982, 0.9693, 0.3541], ["C", "2i", 0.0218, 0.8393, 0.0813], ["C", "2i", 0.039, 0.4165, 0.4821], ["C", "2i", 0.1091, 0.6483, 0.9035], ["C", "2i", 0.1431, 0.0961, 0.8579], ["C", "2i", 0.1479, 0.7505, 0.5205], ["C", "2i", 0.2598, 0.4342, 0.5859], ["C", "2i", 0.281, 0.3434, 0.1331], ["C", "2i", 0.3357, 0.2707, 0.5562], ["O", "2i", 0.1448, 0.7891, 0.4063], ["O", "2i", 0.2299, 0.896, 0.1452], ["O", "2i", 0.2876, 0.1842, 0.4309], ["O", "2i", 0.2976, 0.8351, 0.6342], ["O", "2i", 0.4496, 0.2341, 0.6578]], "relaxed_in": "r²SCAN+rVV10", "before_relaxation": {"source": "a measured one from the Crystallography Open Database", "space_group": "P-1", "cell": {"a": 6.473, "b": 7.97, "c": 10.577, "alpha": 101.69, "beta": 102.84, "gamma": 105.7}, "sites": [["N", "2i", 0.0492, 0.2862, 0.0448], ["H", "2i", 0.0365, 0.5673, 0.8093], ["H", "2i", 0.0592, 0.4023, 0.3898], ["H", "2i", 0.1052, 0.9794, 0.8398], ["H", "2i", 0.1489, 0.1495, 0.7788], ["H", "2i", 0.1779, 0.5838, 0.9588], ["H", "2i", 0.2283, 0.4436, 0.6733], ["H", "2i", 0.2321, 0.7529, 0.8974], ["H", "2i", 0.2921, 0.4292, 0.22], ["H", "2i", 0.2975, 0.1673, 0.9268], ["H", "2i", 0.3185, 0.2407, 0.1519], ["H", "2i", 0.372, 0.5374, 0.5862], ["H", "2i", 0.3841, 0.4094, 0.0912], ["Mn", "2i", 0.396, 0.9653, 0.3488], ["C", "2i", 0.0198, 0.8272, 0.0789], ["C", "2i", 0.0349, 0.4145, 0.4808], ["C", "2i", 0.1127, 0.6491, 0.9007], ["C", "2i", 0.1476, 0.1119, 0.8614], ["C", "2i", 0.1578, 0.7515, 0.5266], ["C", "2i", 0.251, 0.4279, 0.5826], ["C", "2i", 0.2802, 0.3464, 0.1345], ["C", "2i", 0.3264, 0.264, 0.5503], ["O", "2i", 0.1646, 0.7895, 0.4172], ["O", "2i", 0.2239, 0.8806, 0.1441], ["O", "2i", 0.2852, 0.1806, 0.4282], ["O", "2i", 0.3014, 0.8358, 0.6395], ["O", "2i", 0.435, 0.2268, 0.6495]]}}, "measured": ["The calculation began from the structure of COD 7235745 (Lee et al., J. Mater. Chem. A, 2014, doi:10.1039/C4TA01272K)."], "notes_on_the_results": {"notes": ["DFT reaches this structure both by itself and after a learned potential has taken the relaxation's first steps. No distortion of lower symmetry was looked for, except any that an order of spins or orbitals brings, so the crystal may be unstable against one.", "The strongest bonds, judged by their lengths, form layers, and the shortest contact between those is H–H at 2.29 Å. Between atoms other than H it is C–C at 3.34 Å.", "The band gap is indirect, from Γ to the zone-boundary point k = (0, 0.5, 0). The least direct gap lies at the zone-boundary point k = (0, 0.5, 0). Here k is in the reciprocal axes of the conventional cell."]}, "run_times": {"relaxation_and_ground_state": ["The learned potential PET-OMat, first guess at the structure, which DFT may not use (54 atoms): 20 s on 4 vCPUs (Intel Xeon).", "r²SCAN+rVV10 single point, 35 runs (spin-polarised): from 7 s (54 atoms, 24 k-points, light settings) to 47 s (108 atoms, 36 k-points, light settings) on 16 vCPUs (AMD EPYC), summing to 11 min.", "r²SCAN+rVV10 relaxation, 6 runs (54 atoms, spin-polarised): from 14 s (24 k-points, 2 steps) to 91 s (24 k-points, 13 steps) on 16 vCPUs (AMD EPYC), summing to 5.6 min.", "r²SCAN+rVV10 single point with band energies, 3 runs (54 atoms, 96 k-points, spin-polarised): from 82 s (bands at 30 k-points) to 2.0 min (bands at 90 k-points) on 16 vCPUs (AMD EPYC), summing to 4.8 min.", "Together these used 5.8 vCPU-hours."]}}